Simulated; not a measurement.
{"formula": "MgPdSn2", "space_group": "P2_1/m", "property": "relaxed structure and formation energy", "method": {"name": "r²SCAN", "program": "dft", "known_error": "On alloys and other crystals with few anions or none in our tests, it missed measured formation enthalpies by 0.05 eV per atom and volumes by 1.5% on average. Its competing phases and elements may have used any of our builds. Put on one zero, their energies agreed within 0.13 meV per atom in nine of ten, but about one magnetic run in fifty ended in another state."}, "notes": ["DFT took every step of the relaxation. No distortion of lower symmetry was looked for, except any that an order of spins or orbitals brings, so the crystal may be unstable against one.", "The values with spin–orbit coupling rest on a further run, with no atom moved. All the others leave it out.", "The hull is built from a list of measured and predicted phases of these elements, in the same method. Most of those were relaxed by a learned potential and then loosely by DFT, which in a few left the potential's cell as it was.", "In our tests the cohesive energies of 22 transition metals missed by 0.4 eV per atom on average, and a compound carries its elements' errors in proportion.", "The states at the Fermi level are averaged over about 0.1 eV.", "The formation energy is relative to hcp Mg, fcc Pd (ferromagnetic in r²SCAN, unlike the real metal; the moments lower that metal by about 10 meV per Pd atom) and grey Sn.", "r²SCAN puts grey tin, the reference for Sn, about 0.1 eV per atom too far below white tin, the metal (against the real difference in Mehl et al., arXiv:2010.07168). So a metal's formation energy can be about 0.1 eV too high for each Sn atom, as our fit to measured intermetallics also finds, with a wide scatter. That changes its energy above the hull only where elemental Sn is a competing phase."], "values": {"formation_energy_eV_per_atom": -0.322, "energy_above_hull_meV_per_atom": 90, "cohesive_energy_eV_per_atom": 3.4, "band_gap_eV": 0.0, "states_at_fermi_level_per_eV_per_atom": 0.31, "unenhanced_sommerfeld_coefficient_mJ_per_K2_per_mol_of_atoms": 0.73, "density_g_per_cm3": 7.09, "volume_Å3_per_atom": 21.57, "magnetic_order": "none", "formation_energy_with_spin_orbit_eV_per_atom": -0.318, "band_gap_with_spin_orbit_eV": 0.0, "states_at_fermi_level_with_spin_orbit_per_eV_per_atom": 0.31, "dimensions_of_bonding": 3, "is_polar": false, "nearest_neighbours_Å": {"Pd–Sn": 2.78, "Mg–Pd": 2.88}, "neighbours": {"Mg": "3 Pd (1 at 2.88, 1 at 2.89 and 1 at 3.07 Å) and 10 Sn at 3.24 to 3.51 Å", "Pd": "6 Sn (2 at 2.78, 2 at 2.81 and 2 at 2.82 Å) and 3 Mg (1 at 2.88, 1 at 2.89 and 1 at 3.07 Å)", "Sn": "3 Pd (1 at 2.78, 1 at 2.81 and 1 at 2.82 Å), 4 Sn at 2.97 to 3.37 Å and 5 Mg at 3.24 to 3.51 Å"}, "lowest_mixture_of_other_formulas": [{"formula": "MgPdSn", "space_group": "F-43m", "share_of_atoms": 0.75, "formation_energy_eV_per_atom": -0.55, "structure_is_from": "OQMD"}, {"formula": "Sn", "share_of_atoms": 0.25}], "energy_above_that_mixture_meV_per_atom": 90}, "structure": {"cell": {"a": 4.151, "b": 8.312, "c": 5.287, "beta": 108.91}, "sites": [["Mg", "2e", 0.0641, 0.25, 0.1293], ["Pd", "2e", 0.7707, 0.25, 0.5555], ["Sn", "4f", 0.3422, 0.0473, 0.716]], "relaxed_in": "r²SCAN", "before_relaxation": {"source": "a calculated one from the Alexandria database", "space_group": "P2_1/m", "cell": {"a": 4.165, "b": 8.486, "c": 5.244, "beta": 107.54}, "sites": [["Mg", "2e", 0.0633, 0.25, 0.1249], ["Pd", "2e", 0.7633, 0.25, 0.5437], ["Sn", "4f", 0.3355, 0.0497, 0.7166]]}}, "notes_on_the_results": {"notes": ["Another structure of this formula, one built by analogy with a form of CaPdSn₂, in space group Cmcm, lies 2 meV per atom above the crystal, which counts as a tie, and has nearly the same volume.", "No moments survive from a start with parallel spins."]}, "run_times": {"relaxation_and_ground_state": ["The learned potential PET-MAD, first guess at the structure, which DFT may not use (8 atoms): 17 s on 4 vCPUs (AMD EPYC).", "r²SCAN single point, 6 runs (8 atoms): from 11 s (48 k-points, spin-polarised) to 25 s (210 k-points, spin-polarised, light settings) on 4 vCPUs, summing to 92 s.", "r²SCAN single point (8 atoms, 504 k-points): 10 s on 16 vCPUs (Intel Xeon).", "r²SCAN relaxation, 5 runs (8 atoms): from 12 s (210 k-points, 7 steps) to 31 s (504 k-points, 10 steps) on 16 vCPUs, summing to 92 s.", "r²SCAN relaxation (8 atoms, 90 k-points, 5 steps): 15 s on 4 vCPUs (AMD EPYC).", "r²SCAN single point with band energies (8 atoms, 264 k-points, bands at 390 k-points): 20 s on 16 vCPUs (Intel Xeon).", "r²SCAN single point with density of states (8 atoms, 108 k-points, 864-point k-mesh for the density of states): 13 s on 16 vCPUs (AMD EPYC).", "r²SCAN+SOC single point with density of states (8 atoms, 108 k-points, 864-point k-mesh for the density of states): 33 s on 16 vCPUs (AMD EPYC).", "Together these used 53 vCPU-minutes."]}}